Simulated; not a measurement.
{"material": "I4₁/amd TiO₂(112) on monolayer WS₂", "what": "A dielectric film's permittivity, and the inverse capacitance of its ideal interface, calculated in r²SCAN+rVV10", "check_against_measurements": "The interface capacitance from this method failed its check against measurements, so it is only an ideal, abrupt interface's and shouldn't be taken for a real device's. On six measured capacitors it did worse than guessing, being about 60 m²/F too low for two of amorphous Al₂O₃, for which sapphire stood in, and from 7 too low to 9 too high for the others. The permittivities were far better than guessing, but also missed the bars that were set beforehand: the static one through a few crystals with soft modes, and the electronic one narrowly.", "cell": {"method": "Both lattices are from r²SCAN+rVV10 in VASP, and the channel is strained to fit the film. This is the pair's smallest fit, whose faces needn't be those that would grow. The learned potential PET-MAD, with D3's dispersion, relaxed 32 placings and chose the endings and how the two lie, on a thicker channel that was then cut to one layer. r²SCAN+rVV10 in our DFT code then relaxed the stack to 0.01 eV/Å, within any symmetry that it nearly had, and with the channel's furthest plane of atoms held where that potential left it. The DFT runs have no spin. It wasn't searched for unstable modes, and nothing tests whether the two would react.", "film": {"bulk_lattice_lengths_A": [3.785, 3.785, 9.516], "atoms": 180, "thickness_between_outer_atoms_A": 22.7, "plane_at_the_interface_before_relaxing": "6 O"}, "channel": {"bulk_lattice_lengths_A": [3.167, 3.167, 12.419], "atoms": 30, "thickness_between_outer_atoms_A": 3.1, "plane_at_the_interface_before_relaxing": "10 S", "strain_in_the_plane": "+1.4% and −0.5%"}, "shortest_distance_across": "3.10 Å, from the channel's S to the film's O"}, "warnings": ["The film meets the channel with a bare cut of its crystal, whose atoms lack neighbours. A real, passivated face may lie further off, and each Å of vacuum adds 11.3 m²/F."], "definitions": "The permittivity is along the film's normal. For a film of thickness t, 1/C per area is t/(ε ε₀) plus this one interface's inverse capacitance, and a capacitor's other interface adds its own. t counts from where the film would begin if all its atoms had the density of its middle, and each Å by which that plane is moved into the film adds 11.29/ε m²/F. A negative value only means that the film acts thinner than t. The added oxide thickness is the same quantity in Å of SiO₂. The channel's quantum capacitance is left out, and is a further term in series, which can be far larger. Here t counts from 2.55 Å above the channel's highest atom. Our DFT code's own output counts t from the input's dielectric_boundary, midway between the two sides, so it prints another value.", "with_relaxed_ions": {"method": "r²SCAN+rVV10, on 6×3 k-points with 0.026 eV of Fermi–Dirac smearing. A charged sheet over the film draws in 3×10¹² holes per cm², and the values come from a straight line through the potential's change in the film. The ions relax in its field, at 0 K, with the film free along its normal and in shear but clamped in its plane. Constant forces cancel those that the first relaxation left. Electrons were tried first, with frozen ions, and gave no value.", "program": "Our DFT code (PAW, 500 eV)", "known_error": "The permittivity was a median of 4% from measurements at room temperature, on 39 crystals, but four of the five measured above 30 came out 18 to 110% too high. The inverse capacitance failed its check, and in trials on about 40 stacks a thicker film, a tighter relaxation or an electrode's finer k-mesh moved it by up to 0.8 m²/F, but for one that then fell into another structure. Along one direction, this crystal's permittivity was 18% too high in a stack and 28% in the bulk.", "warnings": ["Some of these results are doubtful; see the notes after them."], "why_null": "The film is too thin or uneven for one permittivity, which varies by 3% in its middle.", "errors_from_the_lines_bend_and_any_leak_alone": {"permittivity": 1.0, "inverse_capacitance_m2_per_F": 0.1}, "static_permittivity": null, "inverse_interface_capacitance_m2_per_F": 14.1, "added_oxide_thickness_A": 4.9, "notes_on_the_results": {"warnings": ["The gate stack's results may be far off because 1.0% of the carriers leaked into the film. Try fewer carriers or a smaller smearing width. If the film atoms closest to the channel are conducting, move dielectric_boundary past them.", "The gate stack's results may be inaccurate because the permittivity varies by 3.1% near the middle of the film. Use a thicker film of one material.", "So high a permittivity rests on a soft mode, and is very sensitive to the lattice and the temperature."]}}, "with_frozen_ions": {"method": "r²SCAN+rVV10, on 6×3 k-points with 0.026 eV of Fermi–Dirac smearing. A charged sheet over the film draws in 3×10¹² holes per cm², and the values come from a straight line through the potential's change in the film. The ions are frozen. Electrons were tried first, with frozen ions, and gave no value.", "program": "Our DFT code (PAW, 500 eV)", "known_error": "The permittivity was 5% too high on average, against 36 measured crystals. This inverse capacitance wasn't compared with measurements. A k-mesh twice as fine moved it by up to 0.3 m²/F on ten electrodes. VASP repeated it within 0.5 on five of the six stacks that had a value in both codes.", "warnings": ["Some of these results are doubtful; see the notes after them."], "errors_from_the_lines_bend_and_any_leak_alone": {"permittivity": 0.06, "inverse_capacitance_m2_per_F": 0.3}, "electronic_permittivity": 5.97, "inverse_interface_capacitance_m2_per_F": 14.6, "added_oxide_thickness_A": 5.0, "notes_on_the_results": {"warnings": ["The gate stack's results may be far off because 1.0% of the carriers leaked into the film. Try fewer carriers or a smaller smearing width. If the film atoms closest to the channel are conducting, move dielectric_boundary past them.", "The gate stack's results may be inaccurate because the permittivity varies by 1.0% near the middle of the film. Use a thicker film of one material."]}}, "bulk_crystal": {"method": "The dielectric response of the film's bulk crystal in r²SCAN+rVV10, along the film's normal, at 0 K and in a fixed cell", "program": "our DFT code", "known_error": "Against measurements, the electronic value was 5% too high on average (41 crystals). The static one was a median of 5% off (43), but up to 60% too high where a mode is soft, and over three times too high in rutile.", "pressure_at_this_lattice_GPa": -1.0, "static_permittivity": 50.9, "electronic_permittivity": 6.07}, "structure": {"about": "As relaxed above. The first 180 atoms are the film's.", "cell_in_the_plane_A": [[0.0, 5.459], [-16.06, 0.0]], "symbols": "O O Ti Ti O O O O Ti Ti O O O O Ti Ti O O O O Ti Ti O O O O Ti Ti O O O O Ti Ti O O O O Ti Ti O O O O Ti Ti O O O O Ti Ti O O O O Ti Ti O O O O Ti Ti O O O O Ti Ti O O O O Ti Ti O O O O Ti Ti O O O O Ti Ti O O O O Ti Ti O O O O Ti Ti O O O O Ti Ti O O O O Ti Ti O O O O Ti Ti O O O O Ti Ti O O O O Ti Ti O O O O Ti Ti O O O O Ti Ti O O O O Ti Ti O O O O Ti Ti O O O O Ti Ti O O O O Ti Ti O O O O Ti Ti O O O O Ti Ti O O S W S S W S S W S S W S S W S S W S S W S S W S S W S S W S", "positions_A": "-6.61 2.12 34.66; -5.45 4.85 34.66; -6.50 3.64 33.68; -5.57 0.91 33.68; -5.33 2.80 32.65; -6.74 0.07 32.65; -9.36 0.72 32.45; -8.06 3.45 32.45; -9.29 2.39 31.40; -8.13 5.11 31.40; -8.03 1.39 30.43; -9.39 4.12 30.43; -6.73 4.77 30.05; -5.34 2.04 30.05; -6.66 1.02 29.08; -5.41 3.75 29.08; -5.36 5.49 28.11; -6.70 2.76 28.11; -9.38 3.45 27.74; -8.04 0.72 27.74; -9.36 5.16 26.76; -8.06 2.43 26.76; -8.04 4.17 25.80; -9.38 1.44 25.80; -6.71 2.13 25.41; -5.36 4.86 25.41; -6.69 3.85 24.44; -5.38 1.12 24.44; -5.36 2.85 23.47; -6.71 0.12 23.47; -9.38 0.81 23.09; -8.04 3.54 23.09; -9.36 2.54 22.12; -8.06 5.27 22.12; -8.03 1.54 21.15; -9.38 4.27 21.15; -6.71 4.96 20.77; -5.36 2.23 20.77; -6.68 1.23 19.80; -5.39 3.96 19.80; -5.36 0.22 18.83; -6.71 2.95 18.83; -9.38 3.64 18.45; -8.04 0.91 18.45; -9.33 5.37 17.48; -8.08 2.64 17.48; -8.01 4.36 16.52; -9.41 1.62 16.52; -6.71 2.28 16.13; -5.35 5.01 16.13; -6.62 4.01 15.16; -5.45 1.28 15.16; -5.39 2.95 14.11; -6.68 0.21 14.11; -9.41 0.86 13.92; -8.01 3.59 13.92; -9.18 2.75 12.89; -8.25 5.48 12.89; -8.14 1.54 11.91; -9.30 4.27 11.92; -1.26 2.12 34.66; -0.10 4.85 34.66; -1.14 3.64 33.68; -0.22 0.91 33.68; -16.04 2.80 32.65; -1.38 0.07 32.65; -4.00 0.72 32.45; -2.71 3.45 32.45; -3.94 2.39 31.40; -2.78 5.11 31.40; -2.68 1.39 30.43; -4.04 4.12 30.43; -1.37 4.77 30.05; -16.05 2.04 30.05; -1.30 1.02 29.08; -0.06 3.75 29.08; -0.01 5.49 28.11; -1.35 2.76 28.11; -4.03 3.45 27.74; -2.68 0.72 27.74; -4.00 5.16 26.76; -2.71 2.43 26.76; -2.68 4.17 25.80; -4.03 1.44 25.80; -1.35 2.13 25.41; -0.01 4.86 25.41; -1.33 3.85 24.44; -0.03 1.12 24.44; -0.01 2.85 23.47; -1.35 0.12 23.47; -4.03 0.81 23.09; -2.68 3.54 23.09; -4.01 2.54 22.12; -2.70 5.27 22.12; -2.68 1.54 21.15; -4.03 4.27 21.15; -1.35 4.96 20.77; -0.01 2.23 20.77; -1.33 1.23 19.80; -0.04 3.96 19.80; -0.01 0.22 18.83; -1.35 2.95 18.83; -4.03 3.64 18.45; -2.69 0.91 18.45; -3.98 5.38 17.48; -2.73 2.65 17.48; -2.66 4.36 16.52; -4.05 1.63 16.52; -1.36 2.28 16.13; -16.06 5.01 16.13; -1.26 4.01 15.16; -0.10 1.28 15.16; -0.04 2.94 14.11; -1.32 0.22 14.11; -4.05 0.89 13.91; -2.66 3.62 13.91; -3.83 2.78 12.88; -2.88 0.05 12.88; -2.77 1.58 11.91; -3.95 4.31 11.91; -11.97 2.12 34.66; -10.81 4.85 34.66; -11.85 3.64 33.68; -10.92 0.91 33.68; -10.68 2.80 32.65; -12.09 0.07 32.65; -14.71 0.72 32.45; -13.42 3.45 32.45; -14.64 2.39 31.40; -13.48 5.11 31.40; -13.38 1.39 30.43; -14.74 4.12 30.43; -12.08 4.77 30.05; -10.69 2.04 30.05; -12.01 1.02 29.08; -10.76 3.75 29.08; -10.71 5.49 28.11; -12.06 2.76 28.11; -14.74 3.45 27.74; -13.39 0.72 27.74; -14.71 5.16 26.76; -13.42 2.43 26.76; -13.39 4.17 25.80; -14.74 1.44 25.80; -12.06 2.13 25.41; -10.71 4.86 25.41; -12.04 3.85 24.44; -10.73 1.12 24.44; -10.71 2.85 23.47; -12.06 0.12 23.47; -14.74 0.81 23.09; -13.39 3.54 23.09; -14.72 2.54 22.12; -13.41 5.27 22.12; -13.39 1.54 21.15; -14.74 4.27 21.15; -12.06 4.96 20.77; -10.71 2.23 20.77; -12.03 1.23 19.80; -10.74 3.96 19.80; -10.71 0.22 18.83; -12.06 2.95 18.83; -14.74 3.64 18.45; -13.39 0.91 18.45; -14.69 5.37 17.48; -13.44 2.64 17.48; -13.37 4.35 16.52; -14.76 1.63 16.52; -12.07 2.27 16.14; -10.70 5.00 16.14; -11.97 4.00 15.17; -10.81 1.27 15.17; -10.74 2.94 14.12; -12.03 0.21 14.12; -14.76 0.86 13.92; -13.36 3.59 13.92; -14.53 2.75 12.89; -13.59 0.02 12.89; -13.47 1.54 11.92; -14.63 4.27 11.91; -15.40 0.07 6.00; -0.95 0.97 7.56; -15.40 0.07 9.12; -2.55 0.06 6.01; -4.16 0.96 7.57; -2.55 0.06 9.12; -0.95 2.79 6.01; -2.55 3.69 7.57; -0.94 2.79 9.13; -5.76 0.06 6.01; -7.37 0.97 7.56; -5.77 0.06 9.13; -4.16 2.79 6.01; -5.77 3.70 7.56; -4.17 2.79 9.12; -8.98 0.06 6.00; -10.58 0.97 7.56; -8.98 0.07 9.11; -7.37 2.80 6.00; -8.98 3.70 7.56; -7.37 2.80 9.12; -12.19 0.06 6.00; -13.80 0.97 7.56; -12.19 0.06 9.12; -10.58 2.79 6.00; -12.19 3.70 7.56; -10.58 2.79 9.12; -13.80 2.79 6.00; -15.40 3.70 7.56; -13.80 2.80 9.11"}, "run_times": ["structure search with the learned potential PET-MAD and D3 (240 atoms): 332 s on 16 vCPUs (Intel Xeon).", "r²SCAN+rVV10 relaxation of the stack in our DFT code (210 atoms): 710 s on 32 vCPUs (AMD EPYC).", "r²SCAN+rVV10 gating of the stack with frozen ions in our DFT code, 2 runs (210 atoms): 827 to 941 s each on 32 vCPUs (AMD EPYC).", "r²SCAN+rVV10 gating of the stack with relaxed ions in our DFT code (210 atoms): 5,857 s on 60 vCPUs (Intel Xeon).", "r²SCAN+rVV10 dielectric response of the bulk crystal in our DFT code (6 atoms): 31 s on 16 vCPUs (AMD EPYC)."]}